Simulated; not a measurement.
{"formula": "KEuP4O12", "space_group": "P2_1", "property": "band gap", "method": {"name": "HSE06, without phonons or spin–orbit coupling", "program": "dft", "known_error": "We have no test on trivalent europium, whose empty 4f level may set the gap, and in our tests on three chalcogenides of divalent europium, whose gaps start from 4f levels, HSE06 was 1 to 1.5 eV narrower than the measured gap."}, "notes": ["The least direct gap is taken within one spin.", "HSE06 with spin–orbit coupling isn't set up here for magnets.", "Spin–orbit coupling, which is left out, splits a partly filled f shell, and may change this gap markedly.", "Coordinates of k are in the reciprocal axes of the conventional cell.", "The remaining notes are on the crystal's structure and ground state.", "r²SCAN puts Eu's filled 4f levels too high, which narrows the gap of a compound of divalent Eu or closes it, and its volume can be 5% too small. It also binds trivalent Eu too weakly, by about 0.6 eV for each Eu atom beyond its usual error, in our test against measurement.", "r²SCAN can choose the wrong magnetic order, or give one to a crystal that really has none."], "caution": "The crystal's structure or ground state is in some doubt; see the notes after the results.", "values": {"band_gap_eV": 3.37, "gap_type": "indirect, but nearly direct", "valence_top_at": "zone-boundary point k = (0.5, 0, −0.5)", "conduction_bottom_at": "Γ", "least_direct_gap_eV": 3.38, "least_direct_gap_at": "Γ", "band_gap_with_spin_orbit_eV": null}, "structure": {"cell": {"a": 7.264, "b": 8.415, "c": 7.948, "beta": 91.8}, "sites": [["K", "2a", 0.231, 0.0087, 0.2799], ["Eu", "2a", 0.2645, 0.6928, 0.7556], ["P", "2a", 0.0646, 0.0701, 0.9031], ["P", "2a", 0.1185, 0.441, 0.3988], ["P", "2a", 0.3999, 0.2737, 0.8991], ["P", "2a", 0.5003, 0.0437, 0.6202], ["O", "2a", 0.0313, 0.2867, 0.3525], ["O", "2a", 0.0401, 0.5787, 0.2768], ["O", "2a", 0.0699, 0.6, 0.9626], ["O", "2a", 0.1104, 0.4985, 0.5753], ["O", "2a", 0.1821, 0.9268, 0.9274], ["O", "2a", 0.1876, 0.226, 0.8813], ["O", "2a", 0.3312, 0.9433, 0.613], ["O", "2a", 0.3275, 0.4302, 0.3441], ["O", "2a", 0.4168, 0.434, 0.8232], ["O", "2a", 0.4678, 0.2453, 0.0755], ["O", "2a", 0.468, 0.6457, 0.5297], ["O", "2a", 0.491, 0.6479, 0.2127]], "relaxed_in": "r²SCAN", "starting_structure": "a calculated one from the Materials Project"}, "ground_state": {"method": "r²SCAN", "program": "dft", "energy_above_hull_meV_per_atom": 0, "band_gap_eV": 0.66, "magnetic_order": "ferromagnetic", "kind_of_order_is_decided_in_this_method": false}, "notes_on_the_results": {"notes": ["Both edges belong to the majority spin.", "The remaining notes are on the crystal's structure and ground state.", "Its Eu has a moment of about 6 μB, which marks it as trivalent, or nearly so. The real trivalent ion has no moment in its ground state, since its orbital moment, which is left out here, cancels its spin. r²SCAN also puts its one empty majority-spin 4f level at or just above the Fermi level, which closes any real gap or makes it far too narrow.", "The magnetic order is undecided, since the lowest states are too close to rank with confidence."]}, "run_times": {"this_property": ["HSE06 single point with band energies (36 atoms, 16 k-points, bands at 4 k-points, spin-polarised): 2.3 min on 16 vCPUs (AMD EPYC)."]}}